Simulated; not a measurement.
{"formula": "NaNO2", "space_group": "Imm2", "property": "the elastic constants, and the bulk, shear and Young's moduli, in HSE06", "method": {"name": "small strains in HSE06, starting from the crystal as relaxed in HSE06", "program": "dft", "run_in": "HSE06", "as_run": ["The DFT code strained the relaxed crystal in HSE06. Its stresses are corrected for a coarse k-mesh by runs of r²SCAN."], "by_quantity": ["bulk modulus: HSE06, Hill's mean"], "in_general": "The crystal is relaxed in HSE06, with D3 dispersion if its ground state is in HSE06+D3 or has layers, chains or molecules, and strained slightly along each independent direction, in its magnetic order. Each cell's atoms are relaxed on a coarse k-mesh, and r²SCAN's change of stress on a fine one corrects for that, except in magnetic, correlated or nearly gapless insulators. The moduli are Hill's means at 0 K. The DFT code relaxes the crystal and each strained cell's atoms, and gives the stresses. Our own scripts combine them and fit the constants."}, "notes": ["The DFT code strained the relaxed crystal in HSE06. Its stresses are corrected for a coarse k-mesh by runs of r²SCAN."], "values": {"bulk_modulus_in_HSE06_in_GPa": 26, "shear_modulus_in_HSE06_in_GPa": 13, "Young's_modulus_in_HSE06_in_GPa": 33}, "structure": {"cell": {"a": 3.595, "b": 5.401, "c": 5.567}, "sites": [["Na", "2a", 0, 0, 0], ["N", "2a", 0, 0, 0.4641], ["O", "4d", 0, 0.1939, 0.5845]], "relaxed_in": "HSE06", "starting_structure": "a measured one from the Crystallography Open Database"}, "notes_on_the_results": {"notes": ["Elastic constants in GPa (atoms relaxed under strains of about 1%, x along a and y in the plane of a and b): C₁₁ = 32.0, C₁₂ = 18.1, C₁₃ = 12.3, C₂₂ = 66.8, C₂₃ = 14.6, C₃₃ = 61.0, C₄₄ = 13.2, C₅₅ = 6.7, C₆₆ = 11.2.", "A polycrystal, by Hill's mean: bulk modulus 26.3 GPa, shear modulus 12.7 GPa, Young's modulus 32.8 GPa, Poisson's ratio 0.29.", "Held at the hybrid's lattice and not its own, and with its atoms relaxed, r²SCAN gives a bulk modulus of 24.6 GPa and a shear modulus of 12.3 GPa."]}, "run_times": {"this_calculation": ["r²SCAN relaxation in a fixed cell for the elastic constants, 7 runs (4 atoms, 320 k-points): from 9 s (5 steps) to 26 s (6 steps) on 4 vCPUs, summing to 2.3 min.", "HSE06 relaxation in a fixed cell for the elastic constants, 6 runs (4 atoms, 128 k-points): from 21 s (2 steps) to 62 s (3 steps) on 16 vCPUs, summing to 3.8 min.", "r²SCAN single point for the elastic constants, 12 runs (4 atoms): from 2 s (128 k-points) to 3 s (320 k-points) on 4 vCPUs (AMD EPYC), summing to 30 s.", "Together these used 71 vCPU-minutes."]}}